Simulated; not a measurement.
{"formula": "Ca2FeH6", "space_group": "Fm-3m", "property": "relaxed structure and formation energy", "method": {"name": "r²SCAN", "program": "dft", "known_error": "On compounds other than oxides and halides in our tests, it missed measured formation enthalpies by 0.06 eV per atom and volumes by 1.6% on average. Its competing phases and elements may have used any of our builds. Put on one zero, their energies agreed within 0.13 meV per atom in nine of ten, but about one magnetic run in fifty ended in another state."}, "notes": ["A learned potential took the relaxation's first steps, and DFT finished it. No distortion of lower symmetry was looked for, except any that an order of spins or orbitals brings, so the crystal may be unstable against one.", "The hull is built from a list of measured and predicted phases of these elements, in the same method. Most of those were relaxed by a learned potential and then loosely by DFT, which in a few left the potential's cell as it was.", "In our tests the cohesive energies of 22 transition metals missed by 0.4 eV per atom on average, and a compound carries its elements' errors in proportion.", "The formation energy leaves out zero-point energy, which matters with so much hydrogen.", "The formation energy is relative to fcc Ca, ferromagnetic bcc Fe and H₂ molecules.", "Our list of phases has no other structure of this formula, so none was compared.", "The relaxed crystal is itself among the listed phases, one from the Materials Project.", "The gap in r²SCAN is typically 20 to 30% too narrow, by our tests."], "structure": {"cell": {"a": 6.981}, "sites": [["Ca", "8c", 0.25, 0.25, 0.25], ["Fe", "4a", 0, 0, 0], ["H", "24e", 0.2283, 0, 0]], "relaxed_in": "r²SCAN", "before_relaxation": {"source": "a calculated one from the Materials Project", "space_group": "Fm-3m", "cell": {"a": 6.992}, "sites": [["Ca", "8c", 0.25, 0.25, 0.25], ["Fe", "4a", 0, 0, 0], ["H", "24e", 0.228, 0, 0]]}}, "values": {"formation_energy_eV_per_atom": -0.606, "energy_above_hull_meV_per_atom": 0, "cohesive_energy_eV_per_atom": 3.14, "band_gap_eV": 2.05, "gap_is_direct": true, "least_direct_gap_eV": 2.05, "density_g_per_cm3": 2.77, "volume_Å3_per_atom": 9.45, "magnetic_order": "none", "dimensions_of_bonding": 3, "is_polar": false, "nearest_neighbours_Å": {"Fe–H": 1.59, "Ca–H": 2.47}, "neighbours": {"Ca": "12 H at 2.47 Å [CaH₁₂ cuboctahedron]", "Fe": "6 H at 1.59 Å [FeH₆ octahedron]", "H": "1 Fe at 1.59 Å and 4 Ca at 2.47 Å"}, "shortest_distances_of_other_pairs_Å": {"Ca–Fe": 3.02, "Ca–Ca": 3.49}, "lowest_mixture_of_other_formulas": [{"formula": "CaH2", "space_group": "Pnma", "share_of_atoms": 0.667, "formation_energy_eV_per_atom": -0.673, "structure_is_from": "the Materials Project"}, {"formula": "H2", "share_of_atoms": 0.222}, {"formula": "Fe", "share_of_atoms": 0.111}], "energy_above_that_mixture_meV_per_atom": -157}, "notes_on_the_results": {"notes": ["Through its 12 H, Ca shares faces with 6 Ca and 4 Fe, and corners with 12 Ca. Through its 6 H, Fe shares faces with 8 Ca.", "No moments survive from a start with parallel spins.", "The band gap is direct, at X. The valence bands are as high at W, to within 0.01 eV."]}, "run_times": {"relaxation_and_ground_state": ["r²SCAN single point, 2 runs (9 atoms): 7 s (432 k-points) and 9 s (5×5×5 k-mesh, spin-polarised) on 4 vCPUs (Intel Xeon).", "r²SCAN relaxation (9 atoms, 5×5×5 k-mesh, 6 steps): 10 s on 4 vCPUs (Intel Xeon Platinum 8488C).", "r²SCAN single point with band energies, 3 runs (9 atoms, 5×5×5 k-mesh): from 3 s (bands at 48 k-points) to 5 s (bands at 23 k-points) on 4 vCPUs, summing to 12 s.", "Together these used 2.5 vCPU-minutes."]}}